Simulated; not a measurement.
{"formula": "Na3LiCe3S8", "space_group": "R-3m", "property": "refractive index and optical absorption", "method": {"name": "r²SCAN by independent particles, moved to HSE06's gap, without excitons, local fields, phonons or spin–orbit coupling", "program": "dft", "known_error": "In our tests on 54 crystals with direct gaps over 1.2 eV, it missed the refractive index measured below the gap by 3% on average, while Abbe numbers were about a quarter too high, and absorption near the edge was often only half the measured."}, "notes": ["r²SCAN misplaces the f levels of Ce, so the transitions from or to them are unreliable.", "The onsets share the error of HSE06's gap. In our three tests on gaps that end in an empty f level, HSE06 without spin–orbit coupling lay 0 to 1.1 eV above the measured optical gap.", "Coordinates of k are in the reciprocal axes of the conventional cell.", "The remaining notes are on the crystal's structure and ground state.", "r²SCAN leaves the 4f electron of trivalent Ce at the Fermi level, which can make an insulator a metal. A partly filled 4f shell has several states in r²SCAN, and a calculation can end in one that is up to 0.1 eV per atom above the lowest."], "caution": "Some of these results are doubtful; see the notes after them.", "structure": {"cell": {"a": 8.038, "c": 19.569}, "sites": [["Na", "9d", 0.5, 0, 0.5], ["Li", "3a", 0, 0, 0], ["Ce", "9e", 0.5, 0, 0], ["S", "6c", 0, 0, 0.2541], ["S", "18h", 0.1634, 0.8366, 0.5941]], "relaxed_in": "r²SCAN", "starting_structure": "a calculated one from the Alexandria database"}, "values": {"refractive_index_at_long_wavelengths": 2.46, "electronic_permittivity": 6.04, "refractive_index_at_589_nm": 2.95, "refractive_index_at_589_nm_by_polarisation": {"across c": 3.14, "along c": 2.53}, "birefringence_at_long_wavelengths": 0.299, "birefringence_at_589_nm": 0.61, "abbe_number": null, "onset_of_direct_absorption_at_1_per_μm_eV": 1.89, "onset_above_band_gap_eV": 0.13, "onset_of_direct_absorption_at_10_per_μm_eV": 2.39, "direct_absorption_at_589_nm_per_μm": 7.7, "efficiency_of_an_ideal_solar_cell_0.5_μm_thick_by_direct_absorption_percent": 23.5}, "ground_state": {"method": "r²SCAN", "program": "dft", "energy_above_hull_meV_per_atom": 80, "magnetic_order": "none"}, "notes_on_the_results": {"notes": ["Every transition is moved up by 0.87 eV, which makes the least direct gap 1.82 eV, as in HSE06. The band gap in HSE06 is 1.76 eV, and without phonons nothing is absorbed between the two.", "The transition across r²SCAN's least direct gap, at the zone-boundary point k = (0, 0.5, 1), is forbidden or nearly so: its Kane energy 2|p|²/m is under 0.01 eV. The first transition at that point whose mean Kane energy is 1 eV or more lies 2.81 eV higher.", "The polarisations' onsets lie close together: their spread, from where one reaches 1 per μm to where all do, is 0.03 eV.", "Up to 9 eV, the mean ε₂, smoothed by 0.1 eV, has 5 peaks, of which the lowest in energy and the most prominent are 5.0 at 2.8 eV, 5.3 at 4.0 eV, 5.2 at 4.8 eV and 6.4 at 8.4 eV.", "Light of 589 nm lies above the direct gap, so the index there is the real part of a complex one, which we haven't tested and which can change fast with the wavelength. The mean index doesn't rise from 656 nm to 486, where it is 2.96 and 2.82, so it has no Abbe number.", "Sunlight (AM1.5G) offers 20.7 mA/cm² above the band gap of 1.76 eV, of which a film 500 nm thick on a mirror, with no reflection at its front, absorbs 17.5 by direct transitions. With only the radiative loss of a perfect absorber with that gap, a film's efficiency would be 23.5%.", "Spin–orbit coupling, which is left out, narrows the least direct gap by 0.11 eV, and may move the onsets by as much.", "The remaining notes are on the crystal's structure and ground state.", "At its size, the gap in r²SCAN is typically 20 to 40% too narrow, by our tests, and can be under half the real one.", "Its Ce comes out tetravalent, with no moment, which is doubtful in a compound without N, O, F or Cl: in our tests Ce was trivalent in all 30 such compounds that had a gap and a measured structure, though most of their formulas ask for that. So the real crystal, if it exists, may have moments on Ce, and then a narrower gap or none, whatever the method's usual error."]}, "run_times": {"this_property": ["HSE06 single point with band energies (15 atoms, 50 k-points, bands at 2 k-points): 2.1 min on 16 vCPUs (Intel Xeon).", "r²SCAN single point with independent-particle optics (15 atoms, 108 k-points, 160 bands, k·p interpolation between the k-points): 2.1 min on 4 vCPUs (Intel Xeon).", "r²SCAN single point with independent-particle optics (15 atoms, 108 k-points, 1 k-point for the optics, 59 empty bands): 51 s on 4 vCPUs (Intel Xeon).", "Together these used 45 vCPU-minutes."]}}